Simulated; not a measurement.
{"formula": "SrCu2SiS4", "space_group": "I-42m", "property": "spin–orbit splittings at the band edges", "method": {"name": "r²SCAN with spin–orbit coupling", "program": "dft", "known_error": "In our tests on 11 semiconductors with no atom heavier than tellurium, r²SCAN's split-off energies were typically 5% under the measured ones (in Carrier and Wei, arXiv:cond-mat/0403409), while its gaps are usually too narrow, and its spin splittings have had only one test against measurement (Sakano et al., arXiv:1205.3005)."}, "notes": ["The bands, and so the gap, were made self-consistent with spin–orbit coupling, with no atom moved.", "Coordinates of k are in the reciprocal axes of the conventional cell.", "The remaining notes are on the crystal's structure and ground state.", "r²SCAN puts Cu's and Ag's filled d levels too high, so such a compound's gap is typically 0.6 to 1.1 eV too narrow, and can close."], "structure": {"cell": {"a": 6.21, "c": 8.189}, "sites": [["Sr", "2a", 0, 0, 0], ["Cu", "4d", 0, 0.5, 0.25], ["Si", "2b", 0, 0, 0.5], ["S", "8i", 0.1953, 0.1953, 0.3467]], "relaxed_in": "r²SCAN", "starting_structure": "a calculated one from the Alexandria database"}, "values": {"r²SCAN_gap_without_the_coupling_eV": 1.72, "r²SCAN_gap_with_the_coupling_eV": 1.72, "valence_top_at": "zone-boundary point k = (0, 0, 1)", "conduction_bottom_at": "zone-boundary point k = (0, 0, 1)", "valence_spin_splitting_meV": 0, "valence_spin_splitting_coefficient_α_eV_Å": "under 0.05", "conduction_spin_splitting_meV": 0, "conduction_spin_splitting_coefficient_α_eV_Å": "under 0.05"}, "measured": ["Measured on Cu2SrSiS4 (trigonal): band gap 3.4 eV.", "Measured on Cu2SrSiS4 (trigonal): band gap 3.04 eV.", "Measured on SrCu2SiS4 (P3121): band gap 3.04 eV (powder, 295 K, diffuse reflectance)."], "ground_state": {"method": "r²SCAN", "program": "dft", "energy_above_hull_meV_per_atom": 31, "magnetic_order": "none"}, "notes_on_the_results": {"notes": ["Without the coupling, neither edge is a threefold level that lies clear of the other bands, so no split-off energy is given.", "Spins at the valence edge: the band's two branches lie within 1 meV of each other. Near the zone-boundary point k = (0, 0, 1) they have no splitting that is linear in k, or one with a coefficient under 0.05 eV Å. The fit gives about 0.019, which is too small to be resolved here.", "Spins at the conduction edge: the band's two branches lie within 1 meV of each other. Near the zone-boundary point k = (0, 0, 1) they have no splitting that is linear in k, or one with a coefficient under 0.05 eV Å. The fit gives about 0.012, which is too small to be resolved here."]}, "run_times": {"this_property": ["r²SCAN+SOC single point with band energies (8 atoms, 75 k-points, with a search for the band edges over many further k-points): 21 s on 16 vCPUs (AMD EPYC)."]}}